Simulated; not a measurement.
{"formula": "HfSi2", "space_group": "Cmcm", "property": "vacancy", "of": {"defect": "Hf vacancy", "charge": 0}, "method": {"name": "r²SCAN supercell, relaxed in a fixed cell", "program": "dft", "known_error": "In 25 pure metals the vacancy's energy was 0.3 eV from the measured one on average and up to 1.1 eV off; no alloy or metallic compound was checked, and of magnetic compounds only two oxides, whose O vacancies were 0.3 and 0.9 eV too high."}, "notes": ["It is in a supercell of 54 atoms that repeats every 9.8 Å.", "Its cell was run without spin, so no moment was looked for.", "In the compound the chemical potential of Hf is at most its element's, and wherever it is lower, the vacancy costs less by as much.", "The values leave out spin–orbit coupling."], "structure": {"cell": {"a": 3.652, "b": 14.605, "c": 3.643}, "sites": [["Hf", "4c", 0, 0.1058, 0.25], ["Si", "4c", 0, 0.4469, 0.25], ["Si", "4c", 0, 0.7498, 0.25]], "relaxed_in": "r²SCAN", "starting_structure": "a measured one from the Crystallography Open Database"}, "values": {"formation_energy_with_its_atom_put_in_its_element_eV": 3.09, "the_same_with_no_atom_moved_eV": 3.6, "element_as": "hcp Hf (space group P6_3/mmc)", "change_of_net_moment_muB": null}, "ground_state": {"method": "r²SCAN", "program": "dft", "energy_above_hull_meV_per_atom": 10, "magnetic_order": "none"}, "notes_on_the_results": {"notes": ["Relaxing moves the nearest atoms: 10 Si by 0.12 Å inwards on average.", "A learned potential (PET-OMat) gave DFT its first guess, and found no other low minimum by pushing the atoms around this vacancy."]}, "run_times": {"this_property": ["The learned potential PET-OMat, relaxations of a supercell with a vacancy (53 atoms, 1 defect position): 31 s on 16 vCPUs (AMD EPYC).", "r²SCAN relaxation in a fixed cell, 2 runs (3×3×3 k-mesh): 4.1 min (54 atoms, 4 steps) and 9.3 min (53 atoms, 5 steps) on 16 vCPUs (AMD EPYC).", "r²SCAN single point, 3 runs: from 35 s (53 atoms, 3×3×3 k-mesh) to 9.2 min (53 atoms, 180 k-points) on 16 vCPUs (AMD EPYC), summing to 10 min.", "r²SCAN single point (6 atoms, 243 k-points): 26 s on 4 vCPUs (AMD EPYC).", "Together these used 6.5 vCPU-hours.", "Its runs, timed or not, include those on the perfect crystal, but not any shared ones behind its element's energy."]}}